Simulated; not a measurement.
{"formula": "Rh2GeAs", "space_group": "Pmc2_1", "property": "orbital make-up of the electronic states", "method": {"name": "r²SCAN, with Löwdin's projections of the states", "program": "our DFT code", "known_error": "In our tests on 61 crystals, our DFT code and VASP agreed within 0.05 eV on a centre and 1 point on a share nine times in ten, but another choice of orbitals often changes a share by 10 to 60% of itself, and typically moves a centre by 0.1 eV, or by 0.3 for an early metal's d and 0.7 for a metal's p."}, "notes": ["Our DFT code projects the states on free atoms' orbitals, made orthogonal by Löwdin's method, and our own script averages over energy, so counts and shares are approximate.", "A shell's centre is the mean energy of the middle 80% of its filled states, over all its element's atoms, and its marks are the means around their 10% and 90% points. Its count includes its share of the bonds, so a formally empty shell has one too.", "Energies are from the Fermi level, and states are counted down to −12 eV, or −17 for Ge 4s, Ge 4p, As 4s and As 4p. A shell may have gaps between its marks, so its centre is a mean and needn't be a level. Weight in a distant band can pull a mark far out, and the centre too.", "Densities of states are of both spins, and are converged to about 5%, except beside narrow peaks and in dips. Those at the Fermi level are averaged over about 0.1 eV, so beside a steep edge they take in its tail.", "The rest of the states lies in shells that aren't named, such as most elements' outer s, or in no orbital, as between the atoms. Most metals' empty p shells aren't projected on, so their neighbours' counts and shares take in part of that weight."], "structure": {"cell": {"a": 3.578, "b": 6.174, "c": 5.553}, "sites": [["Rh", "2a", 0, 0.0481, 0.0008], ["Rh", "2b", 0.5, 0.4507, 0], ["Ge", "2a", 0, 0.3349, 0.3045], ["As", "2b", 0.5, 0.1715, 0.6893]], "relaxed_in": "r²SCAN", "starting_structure": "a calculated one from the Open Quantum Materials Database"}, "values": {"filled_shells": {"Rh 4d": {"electrons_per_atom": 8.3, "centre_eV": -3.06, "lower_mark_eV": -5.5, "upper_mark_eV": -1.2}, "Ge 4s": {"electrons_per_atom": 1.4, "centre_eV": -9.27, "lower_mark_eV": -10.6, "upper_mark_eV": -4.1}, "Ge 4p": {"electrons_per_atom": 2.6, "centre_eV": -4.03, "lower_mark_eV": -7.4, "upper_mark_eV": -1.2}, "As 4s": {"electrons_per_atom": 1.6, "centre_eV": -12.11, "lower_mark_eV": -13.2, "upper_mark_eV": -6.7}, "As 4p": {"electrons_per_atom": 3.3, "centre_eV": -4.62, "lower_mark_eV": -7.0, "upper_mark_eV": -1.5}}, "states_at_the_fermi_level_per_eV_per_atom": 0.16, "mean_states_per_eV_per_atom_in_ranges_from_the_fermi_level": {"−1.5 to 0 eV": 0.57, "−0.3 to 0 eV": 0.17, "0 to 0.3 eV": 0.17, "0 to 1.5 eV": 0.35}, "shares_at_the_fermi_level_percent": {"Rh 4d": 54, "As 4p": 19, "Ge 4p": 15, "As 4s": 4, "Ge 4s": 3, "the rest": 5}, "states_at_the_fermi_level_per_eV_per_atom_of_its_element": {"Rh 4d": 0.18, "Ge 4s": 0.022, "Ge 4p": 0.097, "As 4s": 0.024, "As 4p": 0.13}}, "ground_state": {"method": "r²SCAN", "program": "our DFT code", "energy_above_hull_meV_per_atom": 0, "magnetic_order": "none"}, "notes_on_the_results": {"notes": ["Within 1.5 eV of the Fermi level the density of states, per eV and atom and averaged over about 0.1 eV, is highest (1.29) at the lower end of that range. Within 1.5 eV of the Fermi level it is lowest (0.16) at the Fermi level."]}, "run_times": {"this_property": ["Our DFT code, r²SCAN single point with density of states (8 atoms, 420 k-points, 2,376-point k-mesh for the density of states): 47 s on 16 vCPUs (AMD EPYC)."]}}